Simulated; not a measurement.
{"formula": "C10H6Br4Cl2CoN2", "space_group": "P-4b2", "property": "refractive index and optical absorption", "method": {"name": "r²SCAN+rVV10 by independent particles, moved to HSE06's gap, without excitons, local fields, phonons or spin–orbit coupling", "program": "dft", "known_error": "We have no test on magnets, and in our tests on 54 other crystals with direct gaps over 1.2 eV, it missed the refractive index measured below the gap by 3% on average."}, "notes": ["The onsets share the error of HSE06's gap. In our tests on 44 magnetic insulators of 3d metals, HSE06 missed the measured gap, mostly an edge of absorption, by 0.7 eV on average, and was usually too wide.", "The remaining notes are on the crystal's structure and ground state.", "Without a U, the gap in r²SCAN+rVV10 of a compound with moments on an open d shell can be several times too narrow.", "r²SCAN+rVV10 can choose the wrong magnetic order, or give one to a crystal that really has none."], "caution": "Some of these results are doubtful; see the notes after them.", "structure": {"cell": {"a": 13.712, "c": 3.686}, "sites": [["Co", "2c", 0, 0.5, 0], ["C", "4g", 0.2445, 0.7445, 0], ["C", "8i", 0.0908, 0.298, 0.1132], ["C", "8i", 0.1616, 0.2258, 0.1199], ["N", "4g", 0.3886, 0.8886, 0], ["H", "4g", 0.1887, 0.6887, 0], ["H", "8i", 0.0171, 0.2843, 0.2037], ["Br", "8i", 0.1003, 0.8696, 0.7038], ["Cl", "4h", 0.0845, 0.5845, 0.5]], "relaxed_in": "r²SCAN+rVV10", "starting_structure": "a measured one from the Crystallography Open Database"}, "values": {"refractive_index_at_long_wavelengths": 1.83, "electronic_permittivity": 3.37, "refractive_index_at_589_nm": 1.87, "refractive_index_at_589_nm_by_polarisation": {"across c": 1.94, "along c": 1.72}, "birefringence_at_long_wavelengths": 0.2, "birefringence_at_589_nm": 0.214, "abbe_number": 36, "onset_of_direct_absorption_at_1_per_μm_eV": 4.42, "onset_above_band_gap_eV": 0.39, "onset_of_direct_absorption_at_10_per_μm_eV": 6.04, "direct_absorption_at_589_nm_per_μm": 0, "efficiency_of_an_ideal_solar_cell_0.5_μm_thick_by_direct_absorption_percent": 0.0}, "ground_state": {"method": "r²SCAN+rVV10", "program": "dft", "energy_above_hull_meV_per_atom": 264, "magnetic_order": "antiferromagnetic"}, "notes_on_the_results": {"notes": ["Every transition is moved up by 2.28 eV, which makes the least direct gap 4.03 eV, as in HSE06. That is also its band gap.", "The transition across r²SCAN+rVV10's least direct gap is forbidden or nearly so: its Kane energy 2|p|²/m is under 0.01 eV. The first transition at that point whose mean Kane energy is 1 eV or more lies 2.16 eV higher.", "Direct absorption that is under 1 per μm, but can still matter in a thick piece, begins at the least direct gap of 4.03 eV.", "Some polarisation reaches 1 per μm at 4.11 eV, but from 4.14 to 4.40 eV none does, and only at 4.69 eV do they all. By axis, it is first reached at 4.68 eV across c and 4.11 eV along c. In between, the strongest absorption falls back to 0.00 per μm, at 4.30 eV.", "Up to 11 eV, the mean ε₂, smoothed, has 6 peaks, of which the lowest in energy and the most prominent are 0.51 at 5.3 eV, 3.3 at 6.4 eV, 5.0 at 6.9 eV and 2.8 at 8.5 eV.", "The shift exceeds the gap that it corrects, so the strength of the absorption near the edge is uncertain. Where that absorption is strong, the index is uncertain too, even at long wavelengths. In a magnet one shift for all transitions is crude, and those within an ion's own shell, which colour many such crystals, are missing. Its magnetic order, with its orbitals, has less symmetry than the given structure, and so adds to any difference between polarisations. Domains, or warmth, would average that part out. Local fields would lower the index and the absorption most for light polarised perpendicular to its chains.", "The order of its spins splits polarisations that the given structure makes alike, so the spread of the onsets is unsure, and the birefringence may owe something to that order.", "A weaker band lies below the main absorption, and the onset at 1 per μm may be either's.", "The remaining notes are on the crystal's structure and ground state.", "In its magnetic order, a distortion strains the crystal by up to 0.3% and shifts atoms by up to 0.03 Å, which is averaged out in the structure that is given."]}, "run_times": {"this_property": ["HSE06 single point with band energies (100 atoms, 6 k-points, bands at 1 k-point, spin-polarised): 4.2 min on 32 vCPUs (AMD EPYC).", "r²SCAN+rVV10 single point with independent-particle optics (100 atoms, 45 k-points, 315 empty bands, spin-polarised): 3.2 h on 32 vCPUs (AMD EPYC).", "r²SCAN+rVV10 single point with independent-particle optics (100 atoms, 45 k-points, 1 k-point for the optics, 160 empty bands, spin-polarised): 16 min on 16 vCPUs (AMD EPYC).", "Together these used 108 vCPU-hours."]}}